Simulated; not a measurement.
{"formula": "Pb3SnTe4", "space_group": "Pm-3m", "property": "phonon spectrum", "method": {"name": "harmonic phonons by finite displacements in r²SCAN+rVV10", "program": "Our DFT code for the forces and phonopy 4.13 for the interpolation, with our own scripts for the force constants and sums", "known_error": "In our tests of r²SCAN, 11 of 136 crystals with a measured structure had an imaginary mode, and in 7 crystals whose lowest mode was at 20i to 73i cm⁻¹, VASP's lay within 9 cm⁻¹ of it."}, "notes": ["The force constants are from frozen waves at 4 distinct wavevectors, on a superlattice that is at least 12 Å across.", "The band gap in r²SCAN+rVV10 is too small for Born charges, so the LO–TO splitting is left out near Γ, and the top of each band of modes may be too low. So may the highest frequency, and any gap between the bands may be too wide or not be real.", "The zone's boundary is listed only where a wave doubles the cell.", "The dispersion's lines are in the reciprocal axes of the conventional cell, and run from Γ up to the wave that doubles the primitive cell. A point with * is interpolated, which is least sure for the lowest branches, and can make a real mode imaginary. Without the LO–TO splitting, its longitudinal modes may be too low at ζ = 0, and any interpolated point is less sure.", "A negative frequency is an imaginary one.", "The vibrations are calculated without spin–orbit coupling, which can shift them with such heavy atoms.", "The remaining notes are on the crystal's structure and ground state.", "Without spin–orbit coupling, the gap in r²SCAN+rVV10 of a compound of Pb, Bi or Po can be far wider than the real one, as it is in PbTe and Bi₂Te₃.", "With spin–orbit coupling a gap in r²SCAN+rVV10 is usually too narrow, so it needn't be nearer the real one than the gap without."], "caution": "Some of these results are doubtful; see the notes after them.", "structure": {"cell": {"a": 6.454}, "sites": [["Pb", "3c", 0, 0.5, 0.5], ["Sn", "1a", 0, 0, 0], ["Te", "1b", 0.5, 0.5, 0.5], ["Te", "3d", 0.5, 0, 0]], "relaxed_in": "r²SCAN+rVV10", "starting_structure": "an ordered model of a disordered alloy, made by putting other elements into a structure from the Materials Project or the Crystallography Open Database and relaxing it with the learned potential PET-OMat"}, "values": {"has_imaginary_modes": true, "most_imaginary_frequency_cm-1": -43, "most_imaginary_at": "Γ", "highest_frequency_cm-1": 113, "optical_frequencies_at_gamma_cm-1": [-43, -43, -43, 26, 26, 26, 29, 29, 29, 39, 39, 39, 61, 61, 61, 75, 75, 75, 81, 81, 81], "frequencies_at_zone_boundary_cm-1": {"X": [-21, -21, 24, 24, 27, 27, 35, 35, 43, 43, 67, 67, 67, 70, 72, 77, 77, 80, 80, 82, 89, 104, 104, 109], "M": [24, 33, 33, 33, 45, 55, 55, 57, 57, 75, 78, 78, 82, 83, 85, 93, 93, 94, 100, 100, 100, 110, 110, 110], "R": [57, 57, 58, 58, 58, 61, 61, 61, 88, 88, 94, 96, 102, 102, 102, 103, 103, 103, 103, 103, 103, 113, 113, 113]}, "dispersion_cm-1": {"(ζ, 0, 0)": {"ζ = 0": [-43, -43, -43, 0, 0, 0, 26, 26, 26, 29, 29, 29, 39, 39, 39, 61, 61, 61, 75, 75, 75, 81, 81, 81], "ζ = 1/8*": [-41, -41, -23, 8, 8, 26, 26, 27, 30, 30, 36, 39, 39, 39, 49, 62, 62, 69, 76, 76, 80, 81, 81, 85], "ζ = 1/4*": [-34, -34, 16, 16, 27, 27, 32, 32, 41, 41, 49, 51, 52, 58, 64, 64, 68, 76, 76, 81, 81, 84, 90, 95], "ζ = 3/8*": [-25, -25, 21, 21, 27, 27, 34, 34, 43, 43, 63, 64, 66, 66, 68, 75, 77, 77, 80, 80, 83, 98, 100, 105], "ζ = 1/2": [-21, -21, 24, 24, 27, 27, 35, 35, 43, 43, 67, 67, 67, 70, 72, 77, 77, 80, 80, 82, 89, 104, 104, 109]}, "(ζ, ζ, 0)": {"ζ = 0": [-43, -43, -43, 0, 0, 0, 26, 26, 26, 29, 29, 29, 39, 39, 39, 61, 61, 61, 75, 75, 75, 81, 81, 81], "ζ = 1/8*": [-38, -22, -17, 12, 25, 27, 30, 32, 34, 37, 38, 40, 43, 50, 51, 63, 68, 70, 76, 80, 80, 81, 85, 85], "ζ = 1/4*": [-23, 22, 30, 33, 40, 42, 43, 44, 47, 59, 59, 62, 65, 67, 71, 72, 77, 80, 82, 87, 89, 92, 95, 96], "ζ = 3/8*": [17, 29, 32, 34, 44, 51, 53, 53, 54, 72, 76, 78, 78, 79, 79, 85, 87, 88, 95, 97, 98, 105, 106, 106], "ζ = 1/2": [24, 33, 33, 33, 45, 55, 55, 57, 57, 75, 78, 78, 82, 83, 85, 93, 93, 94, 100, 100, 100, 110, 110, 110]}, "(ζ, ζ, ζ)": {"ζ = 0": [-43, -43, -43, 0, 0, 0, 26, 26, 26, 29, 29, 29, 39, 39, 39, 61, 61, 61, 75, 75, 75, 81, 81, 81], "ζ = 1/8*": [-19, -19, -8, 26, 26, 32, 36, 37, 37, 38, 38, 46, 49, 52, 52, 69, 69, 72, 80, 81, 81, 85, 85, 85], "ζ = 1/4*": [42, 42, 44, 44, 44, 48, 50, 50, 63, 63, 68, 72, 73, 77, 77, 84, 84, 89, 90, 91, 91, 95, 97, 97], "ζ = 3/8*": [54, 54, 54, 55, 55, 57, 57, 58, 82, 82, 88, 90, 94, 96, 96, 97, 97, 99, 99, 99, 99, 109, 109, 109], "ζ = 1/2": [57, 57, 58, 58, 58, 61, 61, 61, 88, 88, 94, 96, 102, 102, 102, 103, 103, 103, 103, 103, 103, 113, 113, 113]}}, "density_of_states": {"bin_width_cm-1": 10, "percent_of_modes": [0, 1, 4, 10, 12, 12, 6, 12, 17, 13, 9, 1], "percent_imaginary": 2.0}, "mean_frequency_cm-1": null, "zero_point_energy_meV_per_atom": null, "vibrational_entropy_J_per_K_mol_atoms": null, "isochoric_heat_capacity_J_per_K_mol_atoms": null}, "measured": ["Measured on Sn0.25Pb0.75Te (alloy, Fm-3m): highest zone-centre phonon 35.7 cm⁻¹ (film, 300 K, infrared reflectivity)."], "ground_state": {"method": "r²SCAN+rVV10", "program": "our DFT code", "energy_above_hull_meV_per_atom": 5, "magnetic_order": "none"}, "notes_on_the_results": {"notes": ["With so small a gap the electrons are smeared by 0.15 eV, as a metal's are, which can put some of them across it.", "There are imaginary modes at 2 of the 4 wavevectors that were calculated. The lowest calculated mode is 43i cm⁻¹ at Γ. It has 58% of its kinetic energy on Sn and 40% on Te. Sn moves furthest. So the crystal would distort at 0 K, unless zero-point motion prevents it. Heat can make such a structure stable, which harmonic phonons can't show.", "The sums over the modes don't count as values, since they need every mode to be real. With every imaginary mode, which is 2.0% of all, taken as a real one of the same size, the sums over the zone give a mean frequency of 68 cm⁻¹, a zero-point energy of 12.7 meV per atom, and at 298 K an entropy of 55.1 and a heat capacity of 24.7 J/(K·mol of atoms)."]}, "run_times": {"this_property": ["Our DFT code, r²SCAN+rVV10 single point (8 atoms, 432 k-points): 15 s on 4 vCPUs (AMD EPYC).", "Our DFT code, r²SCAN+rVV10 single point, 10 runs: from 18 s (8 atoms, 432 k-points) to 67 s (16 atoms, 216 k-points) on 16 vCPUs (AMD EPYC), summing to 7.7 min.", "phonopy, phonon spectrum and thermal properties from given force constants (8 atoms): 1 s on 4 vCPUs (AMD EPYC).", "phonopy, phonon density of states from given force constants (8 atoms): 2 s on 4 vCPUs (AMD EPYC).", "phonopy, phonon dispersion from given force constants (8 atoms): 2 s on 4 vCPUs (AMD EPYC).", "Together these used 2.1 vCPU-hours."]}}